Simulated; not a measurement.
{"formula": "Rb2CdO2", "space_group": "Pbcn", "property": "electric field gradients and quadrupole couplings", "method": {"name": "r²SCAN", "program": "dft", "known_error": "In our tests on 74 crystals, 83 quadrupole couplings of various elements lay typically 10% from the measured ones, and within 25% four times in five, though small ones can be far off."}, "notes": ["The gradients are for atoms at rest. Vzz is the tensor's principal value of largest size. A coupling is the size of eQVzz/h, for the isotope's tabulated quadrupole moment Q (Stone, IAEA, INDC(NDS)-0833, 2021).", "The remaining notes are on the crystal's structure and ground state.", "The gap of an oxide of Zn, Cd, In or tetravalent Sn in r²SCAN is often half the real one."], "caution": "The crystal's structure or ground state is in some doubt; see the notes after the results.", "structure": {"cell": {"a": 10.598, "b": 6.373, "c": 6.272}, "sites": [["Rb", "8d", 0.1556, 0.1103, 0.0991], ["Cd", "4c", 0, 0.5356, 0.25], ["O", "8d", 0.0959, 0.3112, 0.4825]], "relaxed_in": "r²SCAN", "starting_structure": "a calculated one from the Materials Project"}, "values": {"sites": {"Rb": {"Vzz_1e21_V_per_m2": 8.49, "asymmetry": 0.49, "Vzz_axis": "at 81° to its shortest bond (to O)", "isotope": "87Rb", "quadrupole_coupling_size_MHz": 27.4, "highest_NQR_line_MHz": 14.2}, "Cd": {"Vzz_1e21_V_per_m2": -12.8, "asymmetry": 0.65}, "O": {"Vzz_1e21_V_per_m2": -5.23, "asymmetry": 0.77, "isotope": "17O", "quadrupole_coupling_size_MHz": 3.24, "highest_NQR_line_MHz": 0.89}}}, "ground_state": {"method": "r²SCAN", "program": "dft", "energy_above_hull_meV_per_atom": 0, "magnetic_order": "none"}, "notes_on_the_results": {"notes": ["The remaining notes are on the crystal's structure and ground state.", "Learned potentials relaxed some other structures of this formula and put them higher, and DFT didn't calculate them, so one may still be lower."]}, "run_times": {"this_property": ["r²SCAN single point with electric field gradients (20 atoms, 90 k-points): 19 s on 4 vCPUs (AMD EPYC)."]}}